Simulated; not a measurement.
{"formula": "Ca6ScS8", "space_group": "Fm-3m", "property": "electric field gradients and quadrupole couplings", "method": {"name": "r²SCAN", "program": "dft", "known_error": "In our tests on 74 crystals, 83 quadrupole couplings of various elements lay typically 10% from the measured ones, and within 25% four times in five, though small ones can be far off."}, "notes": ["The gradients are for atoms at rest. Vzz is the tensor's principal value of largest size. A coupling is the size of eQVzz/h, for the isotope's tabulated quadrupole moment Q (Stone, IAEA, INDC(NDS)-0833, 2021). A site's number counts its element's sites in the structure's order."], "caution": "Some of these results are doubtful; see the notes after them.", "structure": {"cell": {"a": 11.292}, "sites": [["Ca", "24d", 0, 0.25, 0.25], ["Sc", "4a", 0, 0, 0], ["S", "8c", 0.25, 0.25, 0.25], ["S", "24e", 0.2314, 0, 0]], "relaxed_in": "r²SCAN", "starting_structure": "a calculated one from the Alexandria database"}, "values": {"sites": {"Ca": {"Vzz_1e21_V_per_m2": 0.6, "asymmetry": 0.89, "isotope": "43Ca", "quadrupole_coupling_size_MHz": 0.594, "highest_NQR_line_MHz": 0.116}, "Sc": {"Vzz_1e21_V_per_m2": 0.0}, "S1": {"Vzz_1e21_V_per_m2": 0.0}, "S2": {"Vzz_1e21_V_per_m2": 1.72, "asymmetry": 0.0, "Vzz_axis": "along ⟨100⟩ (towards a neighbouring Sc)", "isotope": "33S", "quadrupole_coupling_size_MHz": 2.89, "highest_NQR_line_MHz": 1.44}}}, "ground_state": {"method": "r²SCAN", "program": "dft", "energy_above_hull_meV_per_atom": 91, "magnetic_order": "none"}, "notes_on_the_results": {"notes": ["By Löwdin's projections, S2's p orbital along the axis of Vzz holds 1.60 electrons, and the two across it 1.64 each on average. These counts move charge from anions to cations, so they compare only between sites with like neighbours, and to about 0.03 electron. In our tests an imbalance of under 0.2 electron followed the gradient poorly.", "At Ca, a coarser mesh of k-points may change the gradient by up to a quarter, or by 0.04 × 10²¹ V/m² where it is small.", "Where the asymmetry is near 1, Vzz's sign and axis say little.", "The remaining notes are on the crystal's structure and ground state.", "The ground state's Fermi level lies about 0.2 eV below a gap of about 2.8 eV, with 1 hole between them for every 15 atoms."]}, "run_times": {"this_property": ["r²SCAN single point with electric field gradients, 2 runs (15 atoms): 15 s (7×7×7 k-mesh) and 20 s (8×8×8 k-mesh) on 4 vCPUs (Intel Xeon).", "r²SCAN single point (15 atoms, 7×7×7 k-mesh): 21 s on 4 vCPUs (Intel Xeon).", "Together these used 3.7 vCPU-minutes."]}}